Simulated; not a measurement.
{"formula": "ZrF4", "space_group": "P-1", "property": "elastic stiffness", "method": {"name": "r²SCAN, from the stresses under strains of about 1% with the atoms relaxed, at 0 K", "program": "dft", "known_error": "In our tests of r²SCAN on semiconductors and insulators without moments, the bulk modulus was typically 6% from the measured one (167 crystals), and the shear modulus 4%, mostly too high (57)."}, "notes": ["The constants are the independent ones, in Voigt's notation, with x along a and y in the plane of a and b.", "The first three moduli are a polycrystal's, as Hill's means of Reuss's and Voigt's bounds, and they give the sound speeds and the Debye temperature. The hydrostatic bulk modulus is a single crystal's, in the limit of zero pressure. The minimum conductivity is Cahill's estimate of what vibrations alone would carry in the same solid fully disordered, at high temperature, and isn't the crystal's.", "An elastically stable crystal can still have unstable vibrations.", "The remaining notes are on the crystal's structure and ground state.", "The gap of a halide in r²SCAN is typically 25 to 35% too narrow, by our tests."], "caution": "Some of these results are doubtful; see the notes after them.", "values": {"bulk_modulus_GPa": 78.7, "shear_modulus_GPa": 39.5, "young_modulus_GPa": 101, "poisson_ratio": 0.28, "elastically_stable": true, "elastic_constants_GPa": {"C11": 173, "C12": 91.4, "C13": 35.4, "C22": 184, "C23": 48.8, "C33": 101, "C44": 27.9, "C55": 26.5, "C66": 88.6, "C14": 7.5, "C15": -16.9, "C16": 25.1, "C24": -10.8, "C25": -7.7, "C26": -12.2, "C34": -1.5, "C35": -17.0, "C36": -29.7, "C45": -4.4, "C46": 2.2, "C56": 13.4}, "density_g_per_cm3": 4.48, "hydrostatic_bulk_modulus_GPa": 67.4, "bulk_modulus_bounds_GPa": [67.4, 90.0], "shear_modulus_bounds_GPa": [31.5, 47.5], "universal_anisotropy_index": 2.9, "bulk_over_shear_modulus": 1.99, "young_moduli_along_x_y_z_GPa": [98.6, 115, 73.6], "linear_compressibilities_along_x_y_z_per_TPa": [3.58, 1.62, 9.64], "longitudinal_sound_speed_km_per_s": 5.42, "transverse_sound_speed_km_per_s": 2.97, "mean_sound_speed_km_per_s": 3.31, "debye_temperature_K": 426, "minimum_lattice_thermal_conductivity_W_per_m_K": 1.2}, "measured": ["Measured on ZrF4 (C2/c): density 4.5 g/cm³.", "Measured on ZrF4 (monoclinic, C2/c): density 4.6 g/cm³ (single crystal)."], "structure": {"cell": {"a": 4.914, "b": 5.411, "c": 5.541, "alpha": 63.64, "beta": 70.2, "gamma": 83.46}, "sites": [["Zr", "2i", 0.2415, 0.2388, 0.0737], ["F", "1a", 0, 0, 0], ["F", "1b", 0, 0, 0.5], ["F", "2i", 0.0266, 0.4922, 0.7813], ["F", "2i", 0.4323, 0.8235, 0.235], ["F", "2i", 0.469, 0.672, 0.7853]], "relaxed_in": "r²SCAN", "starting_structure": "a calculated one from the Alexandria database"}, "ground_state": {"method": "r²SCAN", "program": "dft", "energy_above_hull_meV_per_atom": 45, "magnetic_order": "none"}, "notes_on_the_results": {"notes": ["The crystal is so anisotropic that its polycrystal's shear modulus, and what follows from that, is only a rough guide.", "The remaining notes are on the crystal's structure and ground state.", "The crystal lies 45 meV per atom above another structure of this formula, a measured one (COD 2019609) in space group P2_1/c."]}, "run_times": {"this_property": ["r²SCAN relaxation in a fixed cell for the elastic constants, 13 runs (10 atoms, 150 k-points): from 8 s (4 steps) to 19 s (5 steps) on 16 vCPUs (Intel Xeon), summing to 2.9 min."]}}